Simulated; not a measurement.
{"material": "P4/mmm TaRu(101) on Pm-3m ScAl₃(100)", "family": "joints between two conductors", "design": {"substrate": "ScAl3", "film": "TaRu", "fit": 1}, "method": "One abrupt interface between two stoichiometric slabs in vacuum, at 0 K, with the film strained to the substrate. Indices are on the axes of each space group's standard setting. Each crystal was relaxed beforehand in r²SCAN+rVV10 in VASP. The learned potential PET-MAD ranked its faces and endings, and with D3 chose the arrangement, and but for magnetic metals and some other magnets set the film's thinning and inner displacements and each slab's far face, which DFT holds as they are. r²SCAN+rVV10 in our DFT code (PAW, 480 eV, dipole correction) relaxed up to 6 Å on each side of the interface, and the same atoms of each slab alone, for up to three pairs of endings. The values are those of the pair with the highest work of separation less the cost of its two cuts, which is the potential's less what the bare slabs gain in DFT.", "check_against_measurements": {"summary": "The works were compared with published values for 30 pairs. The 6 pairs of solid elements, whose values rest on estimated surface energies, were 0.27 J/m² off (root mean square), but the 24 of a metal on a carbide, nitride or boride, mostly measured as liquid drops and then raised by 28% (the median by which the solid metals' calculated surface energies exceed their liquids' measured surface tensions), were 1.3 J/m² too high on average, and their differences hardly beat predicting none (1.15 against 1.26 J/m²). The work functions of 41 faces, nearly all of elements, were 0.31 eV off, and 0.11 eV too low on average. Works between other compounds, and the distance, are unchecked. About a fifth of the library was added after this comparison: most of its magnets, ordered alloys and semimetals, every crystal of over 24 atoms, and those with Pr, Nd or a noble gas.", "properties": {"work of separation": {"bar": "missed, with an error in a change of 1.18 J/m², against a bar of 0.45 and 1.44 for predicting no change", "least_change_taken_as_resolved": "1.45 J/m²"}, "contact potential": {"bar": "missed, with an error in a change of 0.41 eV, against a bar of 0.30 and 0.82 for predicting no change", "least_change_taken_as_resolved": "0.45 eV"}}}, "warnings": ["Nothing tests how far the two crystals would react in time, or whether this interface could be grown. Other faces, endings or oxygen contents can give very different values."], "substrate": {"formula": "ScAl3", "space_group": "Pm-3m", "lattice_lengths_A": [4.079, 4.079, 4.079], "face": "(100)", "cells_in_the_ending": 1, "outer_planes_before_relaxing": "Al₂, ScAl at 2.0 Å", "on_the_relaxed_bare_face": "each element's outermost atom lies at a depth of 0.0 Å for Al and 2.1 Å for Sc", "bare_work_function_eV": 4.44}, "film": {"formula": "TaRu", "space_group": "P4/mmm", "lattice_lengths_A": [3.042, 3.042, 3.378], "face": "(101)", "cells_in_the_ending": 1, "outer_planes_before_relaxing": "TaRu, TaRu at 2.3 Å", "on_the_relaxed_bare_face": "each element's outermost atom lies at a depth of 0.0 Å for Ta and 0.2 Å for Ru", "note": "The lattice lengths are the unstrained crystal's, and the bare levels the strained film's.", "bare_work_function_eV": 4.68}, "fit": "6 cells of TaRu(101) on 5 of ScAl₃(100), with [010] along [012], in 83.2 Å² and 132 atoms; the film is strained by +0.3% and +0.0% in the plane and +0.0% along its normal", "values": {"work_of_separation_J_per_m2": 3.71, "shortest_distance_across_A": 2.48, "contact_potential_eV": 0.23}, "standard_errors": {}, "definitions": {"work_of_separation_J_per_m2": "The energy to part the interface into two relaxed slabs, with the film still strained.", "shortest_distance_across_A": "The shortest distance between an atom of the substrate and one of the film.", "contact_potential_eV": "The film's work function less the substrate's, on the bare faces that join."}, "search": ["the learned potential PET-MAD, with D3's dispersion, relaxed 32 placings of 2 pairs of endings, and has a work of separation of 4.15 J/m² for this one", "ScAl₃ ends, before relaxing and in one cell of its face, in Al₂, ScAl at 2.0 Å", "TaRu ends, before relaxing and in one cell of its face, in TaRu, TaRu at 2.3 Å"], "other_endings": ["in the same DFT with ScAl₃ ending in ScAl, Al₂ at 2.0 Å, which ranks 0.44 J/m² behind: contact potential +0.90 eV and work of separation 3.27 J/m², with a bare work function of 3.77 eV for ScAl₃ and Ru–Sc nearest across (its joined cell's furthest atom, of Al, moved 0.34 Å)"], "bonding": "shortest distance across 2.48 Å (Ru–Al, the film's atom first); contacts within 1.17 times their covalent radii and 0.7 Å of both atoms' shortest: Ru–Al 15.6 per nm² at 2.48–2.98 Å, Ta–Al 19.2 per nm² at 2.66–3.24 Å", "structure": {"cell_A": [[4.079, 8.159, 0.0], [-8.159, 4.079, 0.0], [0.0, 0.0, 38.4]], "symbols": "Sc Al Al Al Sc Al Al Al Sc Al Al Al Sc Al Al Al Sc Al Al Al Sc Al Al Al Sc Al Al Al Sc Al Al Al Sc Al Al Al Sc Al Al Al Sc Al Al Al Sc Al Al Al Sc Al Al Al Sc Al Al Al Sc Al Al Al Ta Ru Ta Ru Ta Ru Ta Ru Ta Ru Ta Ru Ta Ru Ta Ru Ta Ru Ta Ru Ta Ru Ta Ru Ta Ru Ta Ru Ta Ru Ta Ru Ta Ru Ta Ru Ta Ru Ta Ru Ta Ru Ta Ru Ta Ru Ta Ru Ta Ru Ta Ru Ta Ru Ta Ru Ta Ru Ta Ru Ta Ru Ta Ru Ta Ru Ta Ru Ta Ru Ta Ru", "substrate_atoms": 60, "positions_from_the_learned_potential_A": [[-4.08, 4.08, 7.32], [-2.04, 6.12, 7.29], [-4.08, 6.12, 9.32], [-2.04, 4.09, 9.32], [-4.08, 4.08, 11.4], [-2.04, 6.12, 11.39], [-4.07, 6.12, 13.44], [-2.02, 4.11, 13.44], [-4.1, 4.04, 15.42], [-2.03, 6.12, 15.55], [-4.12, 5.77, 17.55], [-1.94, 4.06, 17.63], [-4.08, 8.16, 7.32], [-2.04, 10.2, 7.29], [-4.08, 10.2, 9.32], [-2.04, 8.17, 9.32], [-4.08, 8.16, 11.4], [-2.04, 10.2, 11.39], [-4.08, 10.17, 13.43], [-2.06, 8.14, 13.45], [-4.12, 8.09, 15.52], [-2.07, 10.14, 15.48], [-4.25, 10.12, 17.6], [-2.09, 8.24, 17.63], [-0.0, 0.0, 7.32], [-6.12, 6.12, 7.29], [0.0, 2.04, 9.32], [-6.12, 4.09, 9.32], [-0.0, 0.0, 11.4], [-6.12, 6.12, 11.39], [0.0, 2.07, 13.43], [-6.13, 4.08, 13.41], [-4.08, 12.24, 15.38], [-6.14, 6.1, 15.47], [0.16, 2.11, 17.57], [-6.24, 3.86, 17.4], [-0.0, 4.08, 7.32], [2.04, 6.12, 7.29], [0.0, 6.12, 9.32], [2.04, 4.09, 9.32], [-0.0, 4.08, 11.4], [2.04, 6.12, 11.39], [-0.0, 6.13, 13.44], [-6.12, 8.16, 13.45], [0.05, 4.15, 15.5], [2.07, 6.14, 15.48], [0.05, 6.47, 17.58], [2.0, 4.1, 17.74], [-0.0, 8.16, 7.32], [-2.04, 2.04, 7.29], [-4.08, 2.04, 9.32], [2.04, 8.17, 9.32], [-0.0, 8.16, 11.4], [-2.04, 2.04, 11.39], [-0.0, 10.2, 13.42], [2.05, 8.16, 13.41], [0.03, 8.21, 15.43], [-2.0, 2.11, 15.49], [-4.05, 2.05, 17.7], [2.17, 8.37, 17.39], [-0.09, 8.61, 31.11], [-2.8, 8.25, 30.9], [-2.13, 9.62, 28.86], [-0.76, 7.24, 28.84], [-0.14, 8.62, 26.58], [-2.86, 8.28, 26.58], [-2.55, 9.62, 24.33], [-0.91, 7.3, 24.48], [-0.73, 8.79, 22.18], [-3.47, 8.64, 21.9], [-2.59, 10.08, 19.82], [-1.35, 7.48, 20.0], [-4.17, 10.65, 31.11], [1.28, 6.21, 30.9], [1.95, 7.58, 28.86], [-4.84, 9.28, 28.84], [-4.22, 10.66, 26.58], [1.22, 6.24, 26.58], [1.74, 7.78, 24.26], [-5.28, 9.53, 24.13], [3.47, 7.01, 21.89], [0.68, 6.45, 22.06], [1.24, 7.84, 19.82], [2.63, 5.55, 19.85], [-1.45, 5.89, 31.11], [-4.16, 5.53, 30.9], [-3.49, 6.9, 28.86], [-2.12, 4.52, 28.84], [-1.5, 5.9, 26.58], [-4.22, 5.56, 26.58], [-3.83, 7.1, 24.29], [-2.27, 4.58, 24.48], [-2.1, 6.19, 22.2], [-4.8, 5.92, 21.92], [-4.02, 7.39, 19.62], [-2.76, 4.84, 19.98], [-5.53, 7.93, 31.11], [-0.08, 3.5, 30.9], [0.59, 4.86, 28.86], [-6.2, 6.56, 28.84], [-5.58, 7.94, 26.58], [-0.14, 3.52, 26.58], [0.33, 4.97, 24.32], [-6.64, 6.75, 24.16], [-6.07, 8.19, 21.97], [-0.65, 3.73, 22.05], [-0.1, 4.99, 19.75], [1.34, 2.72, 19.86], [-2.81, 3.17, 31.11], [-5.52, 2.82, 30.9], [-4.85, 4.18, 28.86], [-3.48, 1.8, 28.84], [-2.86, 3.18, 26.58], [-5.58, 2.84, 26.58], [-5.08, 4.52, 24.33], [-3.89, 1.99, 24.33], [-3.31, 3.52, 22.17], [-5.97, 3.08, 22.25], [-5.35, 4.52, 19.82], [-4.11, 2.1, 20.17], [-6.89, 5.21, 31.11], [-1.44, 0.78, 30.9], [-0.77, 2.14, 28.86], [-7.56, 3.84, 28.84], [-6.94, 5.22, 26.58], [-1.5, 0.8, 26.58], [-1.05, 2.15, 24.27], [-7.7, 3.91, 24.47], [-7.5, 5.32, 21.92], [-2.18, 1.09, 22.08], [-1.49, 2.26, 19.8], [-0.01, 0.02, 19.06]], "relaxed_positions_A": [[-4.08, 4.08, 7.32], [-2.04, 6.12, 7.29], [-4.08, 6.12, 9.32], [-2.04, 4.09, 9.32], [-4.08, 4.08, 11.4], [-2.04, 6.12, 11.39], [-4.07, 6.12, 13.44], [-2.02, 4.09, 13.45], [-4.1, 4.06, 15.43], [-2.03, 6.12, 15.58], [-4.12, 5.8, 17.57], [-1.96, 4.05, 17.64], [-4.08, 8.16, 7.32], [-2.04, 10.2, 7.29], [-4.08, 10.2, 9.32], [-2.04, 8.17, 9.32], [-4.08, 8.16, 11.4], [-2.04, 10.2, 11.39], [-4.08, 10.17, 13.44], [-2.05, 8.15, 13.46], [-4.11, 8.1, 15.51], [-2.05, 10.13, 15.55], [-4.21, 10.11, 17.62], [-2.07, 8.26, 17.66], [-0.0, 0.0, 7.32], [-6.12, 6.12, 7.29], [0.0, 2.04, 9.32], [-6.12, 4.09, 9.32], [-0.0, 0.0, 11.4], [-6.12, 6.12, 11.39], [0.01, 2.06, 13.44], [-6.13, 4.08, 13.41], [-4.07, 12.23, 15.4], [-6.14, 6.11, 15.5], [0.14, 2.11, 17.58], [-6.22, 3.9, 17.41], [-0.0, 4.08, 7.32], [2.04, 6.12, 7.29], [0.0, 6.12, 9.32], [2.04, 4.09, 9.32], [-0.0, 4.08, 11.4], [2.04, 6.12, 11.39], [0.0, 6.13, 13.45], [-6.11, 8.16, 13.45], [0.05, 4.14, 15.49], [2.07, 6.13, 15.52], [0.08, 6.42, 17.59], [2.0, 4.09, 17.73], [-0.0, 8.16, 7.32], [-2.04, 2.04, 7.29], [-4.08, 2.04, 9.32], [2.04, 8.17, 9.32], [-0.0, 8.16, 11.4], [-2.04, 2.04, 11.39], [0.0, 10.2, 13.43], [2.05, 8.16, 13.42], [0.04, 8.18, 15.44], [-2.01, 2.11, 15.55], [-4.02, 2.05, 17.64], [2.18, 8.31, 17.41], [-0.16, 8.63, 31.13], [-2.87, 8.28, 30.92], [-2.2, 9.65, 28.88], [-0.84, 7.26, 28.86], [-0.21, 8.65, 26.6], [-2.93, 8.31, 26.6], [-2.6, 9.62, 24.35], [-0.96, 7.31, 24.5], [-0.75, 8.79, 22.21], [-3.51, 8.63, 21.94], [-2.63, 10.1, 19.91], [-1.35, 7.44, 20.0], [-4.24, 10.67, 31.13], [1.2, 6.24, 30.92], [1.88, 7.61, 28.88], [-4.92, 9.3, 28.86], [-4.29, 10.69, 26.6], [1.15, 6.27, 26.6], [1.7, 7.79, 24.29], [-5.34, 9.53, 24.19], [3.44, 7.01, 21.92], [0.68, 6.45, 22.08], [1.21, 7.86, 19.87], [2.57, 5.55, 19.82], [-1.52, 5.91, 31.13], [-4.23, 5.56, 30.92], [-3.56, 6.93, 28.88], [-2.2, 4.54, 28.86], [-1.57, 5.93, 26.6], [-4.29, 5.59, 26.6], [-3.88, 7.11, 24.33], [-2.32, 4.6, 24.49], [-2.13, 6.19, 22.24], [-4.83, 5.94, 21.95], [-4.04, 7.41, 19.69], [-2.8, 4.88, 19.98], [-5.6, 7.95, 31.13], [-0.15, 3.52, 30.92], [0.52, 4.89, 28.88], [-6.28, 6.58, 28.86], [-5.65, 7.97, 26.6], [-0.21, 3.55, 26.6], [0.27, 5.0, 24.33], [-6.69, 6.79, 24.2], [-6.1, 8.21, 21.99], [-0.66, 3.73, 22.07], [-0.14, 4.99, 19.82], [1.32, 2.75, 19.85], [-2.88, 3.19, 31.13], [-5.59, 2.84, 30.92], [-4.92, 4.21, 28.88], [-3.56, 1.82, 28.86], [-2.93, 3.21, 26.6], [-5.65, 2.87, 26.6], [-5.12, 4.56, 24.34], [-3.92, 2.0, 24.38], [-3.35, 3.52, 22.2], [-5.98, 3.06, 22.25], [-5.39, 4.51, 19.88], [-4.14, 2.12, 20.12], [-6.96, 5.23, 31.13], [-1.51, 0.8, 30.92], [-0.84, 2.17, 28.88], [-7.64, 3.86, 28.86], [-7.01, 5.25, 26.6], [-1.57, 0.83, 26.6], [-1.11, 2.17, 24.29], [-7.74, 3.93, 24.46], [-7.51, 5.32, 21.98], [-2.21, 1.1, 22.07], [-1.49, 2.23, 19.85], [0.02, 0.02, 19.09]], "largest_force_eV_per_A": 0.052}, "run_times": ["structure search with the learned potential PET-MAD and D3 (132 atoms): 259 s on 16 vCPUs (AMD EPYC).", "r²SCAN+rVV10 relaxation of a slab in our DFT code, 5 runs (60 to 132 atoms): 24 to 435 s each on 16 vCPUs (AMD EPYC, Intel Xeon).", "r²SCAN+rVV10 single point of a slab in our DFT code, 5 runs (60 to 132 atoms): 18 to 441 s each on 16 vCPUs (AMD EPYC, Intel Xeon)."]}